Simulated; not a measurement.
{"series": "The cleavage of rutile-type crystals on (1 0 1)", "what_changes": "the crystal", "about": "These values are gathered from the members' own records, and the series may have further members that aren't given here. A pair of members is compared in the methods that have both. The methods disagree on it if two put it in opposite orders, each by more than any stated margin, and it's otherwise too close to tell if one is within that margin. Signs are counted likewise. A percentage is null where the mean size is within the margin. Agreement between methods doesn't show that they're right.", "quantities": [{"quantity": "the lowest relaxed work of separation, in J/m²", "methods_and_checks": [{"for": ["MgF2", "TiO2", "GeO2", "SnO2"], "about": "The work of separation is the energy to part the crystal at a cut, per unit area, and so is the sum of the two new faces' energies. The rigid one moves the two sides apart with no atom relaxed, and the traction is its slope with the opening. r²SCAN relaxed a member in VASP 6.6.1 (a patched build), and any other functional is a single point on its structures, strained to its own lattice but for HSE06 and r²SCAN+rVV10. On the cases calculated so far, the main method missed its check against published measurements, most of them taken from abstracts or at second hand: Griffith's toughness was off by 31% (0.18 MPa√m) at the median of 37 measured planes of brittle crystals, and too low in 25, and the order was right in 92% of the pairs whose measurements differ by over 30%. The plane of lowest toughness was one that is seen to cleave most readily in 36 of 47 crystals."}, {"for": ["RuO2", "IrO2"], "about": "The work of separation is the energy to part the crystal at a cut, per unit area, and so is the sum of the two new faces' energies. The rigid one moves the two sides apart with no atom relaxed, and the traction is its slope with the opening. r²SCAN relaxed a member in VASP 6.6.1 (a patched build), and any other functional is a single point on its structures, strained to its own lattice but for HSE06 and r²SCAN+rVV10. The main method missed its check against published measurements, most of them taken from abstracts or at second hand: Griffith's toughness was off by 64% (1.3 MPa√m) at the median of 12 measured planes of metallic crystals, and too low in 9, as plastic flow adds to the real one, and the order was right in 60% of the pairs whose measurements differ by over 30%. The plane of lowest toughness was one that is seen to cleave most readily in 36 of 47 crystals."}], "members": [{"member": "MgF2", "r2SCAN": 1.83, "PBEsol": 1.593, "r2SCAN+rVV10": 2.07, "HSE06": 1.551}, {"member": "TiO2", "note": "The wider slab's relaxation reaches its held middle, whose bonds changed by up to 2.2% and whose forces reach 0.7 eV/Å. So a thicker slab may give a lower work. HSE06 gave no result in the wider cell. Its run crashed, or ran out of time or memory.", "r2SCAN": 1.612, "PBEsol": 1.319, "r2SCAN+rVV10": 2.09}, {"member": "GeO2", "r2SCAN": 2.72, "PBEsol": 2.36, "r2SCAN+rVV10": 3.32, "HSE06": 2.13}, {"member": "RuO2", "note": "No wider cell was searched. So no moments are included. ", "r2SCAN": 3.1, "PBEsol": 3.02, "RPBE": 1.921, "r2SCAN+rVV10": 3.63}, {"member": "SnO2", "r2SCAN": 3.46, "PBEsol": 3.14, "r2SCAN+rVV10": 3.87, "HSE06": 3.26}, {"member": "IrO2", "note": "No wider cell was searched.", "r2SCAN": 4.0, "PBEsol": 3.86, "RPBE": 2.71, "r2SCAN+rVV10": 4.55}], "agreement": {"margin": 0.03, "all methods": {"on_each_member's_sign": {"agree": 6, "disagree": 0}, "on_each_pair's_order": {"agree": 14, "disagree": 0, "too_close_to_tell": 1}}, "PBEsol against r2SCAN": {"on_each_member's_sign": {"agree": 6, "disagree": 0}, "on_each_pair's_order": {"agree": 15, "disagree": 0}, "mean_difference": -0.238, "mean_absolute_difference_as_percent_of_the_mean_size": 8.6, "mean_absolute_difference_in_changes_between_members_as_percent_of_their_mean_size": 11.6}, "r2SCAN+rVV10 against r2SCAN": {"on_each_member's_sign": {"agree": 6, "disagree": 0}, "on_each_pair's_order": {"agree": 14, "disagree": 0, "too_close_to_tell": 1}, "mean_difference": 0.468, "mean_absolute_difference_as_percent_of_the_mean_size": 16.8, "mean_absolute_difference_in_changes_between_members_as_percent_of_their_mean_size": 13.2}, "HSE06 against r2SCAN": {"on_each_member's_sign": {"agree": 3, "disagree": 0}, "on_each_pair's_order": {"agree": 3, "disagree": 0}, "mean_difference": -0.356, "mean_absolute_difference_as_percent_of_the_mean_size": 13.3, "mean_absolute_difference_in_changes_between_members_as_percent_of_their_mean_size": 23.9}, "RPBE against r2SCAN": {"on_each_member's_sign": {"agree": 2, "disagree": 0}, "on_each_pair's_order": {"agree": 1, "disagree": 0}, "mean_difference": -1.23, "mean_absolute_difference_as_percent_of_the_mean_size": 34.8, "mean_absolute_difference_in_changes_between_members_as_percent_of_their_mean_size": 12.3}}}, {"quantity": "the rigid work of separation, in J/m²", "methods_and_checks": [{"for": ["MgF2", "SiO2", "TiO2", "GeO2", "SnO2"], "about": "The work of separation is the energy to part the crystal at a cut, per unit area, and so is the sum of the two new faces' energies. The rigid one moves the two sides apart with no atom relaxed, and the traction is its slope with the opening. r²SCAN relaxed a member in VASP 6.6.1 (a patched build), and any other functional is a single point on its structures, strained to its own lattice but for HSE06 and r²SCAN+rVV10. On the cases calculated so far, the main method missed its check against published measurements, most of them taken from abstracts or at second hand: Griffith's toughness was off by 31% (0.18 MPa√m) at the median of 37 measured planes of brittle crystals, and too low in 25, and the order was right in 92% of the pairs whose measurements differ by over 30%. The plane of lowest toughness was one that is seen to cleave most readily in 36 of 47 crystals."}, {"for": ["RuO2", "IrO2"], "about": "The work of separation is the energy to part the crystal at a cut, per unit area, and so is the sum of the two new faces' energies. The rigid one moves the two sides apart with no atom relaxed, and the traction is its slope with the opening. r²SCAN relaxed a member in VASP 6.6.1 (a patched build), and any other functional is a single point on its structures, strained to its own lattice but for HSE06 and r²SCAN+rVV10. The main method missed its check against published measurements, most of them taken from abstracts or at second hand: Griffith's toughness was off by 64% (1.3 MPa√m) at the median of 12 measured planes of metallic crystals, and too low in 9, as plastic flow adds to the real one, and the order was right in 60% of the pairs whose measurements differ by over 30%. The plane of lowest toughness was one that is seen to cleave most readily in 36 of 47 crystals."}], "members": [{"member": "MgF2", "r2SCAN": 2.15, "PBEsol": 1.913, "r2SCAN+rVV10": 2.39}, {"member": "SiO2", "note": "The wider slab's relaxation reaches its held middle, whose bonds changed by up to 8.2% and whose forces reach 0.6 eV/Å. So a thicker slab may give a lower work. ", "r2SCAN": 6.94, "PBEsol": 6.6, "r2SCAN+rVV10": 7.47}, {"member": "TiO2", "note": "The wider slab's relaxation reaches its held middle, whose bonds changed by up to 2.2% and whose forces reach 0.7 eV/Å. So a thicker slab may give a lower work. HSE06 gave no result in the wider cell. Its run crashed, or ran out of time or memory.", "r2SCAN": 3.94, "PBEsol": 3.65, "r2SCAN+rVV10": 4.38}, {"member": "GeO2", "r2SCAN": 5.16, "PBEsol": 4.77, "r2SCAN+rVV10": 5.67}, {"member": "RuO2", "note": "No wider cell was searched. So no moments are included. ", "r2SCAN": 3.87, "PBEsol": 3.76, "RPBE": 2.69, "r2SCAN+rVV10": 4.4}, {"member": "SnO2", "r2SCAN": 4.22, "PBEsol": 3.88, "r2SCAN+rVV10": 4.63}, {"member": "IrO2", "note": "No wider cell was searched.", "r2SCAN": 4.65, "PBEsol": 4.51, "RPBE": 3.35, "r2SCAN+rVV10": 5.21}], "agreement": {"margin": 0.03, "all methods": {"on_each_member's_sign": {"agree": 7, "disagree": 0}, "on_each_pair's_order": {"agree": 20, "disagree": 1}}, "PBEsol against r2SCAN": {"on_each_member's_sign": {"agree": 7, "disagree": 0}, "on_each_pair's_order": {"agree": 20, "disagree": 1}, "mean_difference": -0.264, "mean_absolute_difference_as_percent_of_the_mean_size": 6.0, "mean_absolute_difference_in_changes_between_members_as_percent_of_their_mean_size": 7.6}, "r2SCAN+rVV10 against r2SCAN": {"on_each_member's_sign": {"agree": 7, "disagree": 0}, "on_each_pair's_order": {"agree": 20, "disagree": 0, "too_close_to_tell": 1}, "mean_difference": 0.46, "mean_absolute_difference_as_percent_of_the_mean_size": 10.4, "mean_absolute_difference_in_changes_between_members_as_percent_of_their_mean_size": 7.3}, "RPBE against r2SCAN": {"on_each_member's_sign": {"agree": 2, "disagree": 0}, "on_each_pair's_order": {"agree": 1, "disagree": 0}, "mean_difference": -1.24, "mean_absolute_difference_as_percent_of_the_mean_size": 29.1, "mean_absolute_difference_in_changes_between_members_as_percent_of_their_mean_size": 15.4}}}, {"quantity": "the peak of the rigid traction, in GPa", "methods_and_checks": [{"for": ["MgF2", "SiO2", "TiO2", "GeO2", "SnO2"], "about": "The work of separation is the energy to part the crystal at a cut, per unit area, and so is the sum of the two new faces' energies. The rigid one moves the two sides apart with no atom relaxed, and the traction is its slope with the opening. r²SCAN relaxed a member in VASP 6.6.1 (a patched build), and any other functional is a single point on its structures, strained to its own lattice but for HSE06 and r²SCAN+rVV10. On the cases calculated so far, the main method missed its check against published measurements, most of them taken from abstracts or at second hand: Griffith's toughness was off by 31% (0.18 MPa√m) at the median of 37 measured planes of brittle crystals, and too low in 25, and the order was right in 92% of the pairs whose measurements differ by over 30%. The plane of lowest toughness was one that is seen to cleave most readily in 36 of 47 crystals."}, {"for": ["RuO2", "IrO2"], "about": "The work of separation is the energy to part the crystal at a cut, per unit area, and so is the sum of the two new faces' energies. The rigid one moves the two sides apart with no atom relaxed, and the traction is its slope with the opening. r²SCAN relaxed a member in VASP 6.6.1 (a patched build), and any other functional is a single point on its structures, strained to its own lattice but for HSE06 and r²SCAN+rVV10. The main method missed its check against published measurements, most of them taken from abstracts or at second hand: Griffith's toughness was off by 64% (1.3 MPa√m) at the median of 12 measured planes of metallic crystals, and too low in 9, as plastic flow adds to the real one, and the order was right in 60% of the pairs whose measurements differ by over 30%. The plane of lowest toughness was one that is seen to cleave most readily in 36 of 47 crystals."}], "members": [{"member": "MgF2", "r2SCAN": 17.9, "PBEsol": 16.3, "r2SCAN+rVV10": 18.8}, {"member": "SiO2", "note": "The wider slab's relaxation reaches its held middle, whose bonds changed by up to 8.2% and whose forces reach 0.6 eV/Å. So a thicker slab may give a lower work. ", "r2SCAN": 65.4, "PBEsol": 62.2, "r2SCAN+rVV10": 66.7}, {"member": "TiO2", "note": "The wider slab's relaxation reaches its held middle, whose bonds changed by up to 2.2% and whose forces reach 0.7 eV/Å. So a thicker slab may give a lower work. HSE06 gave no result in the wider cell. Its run crashed, or ran out of time or memory.", "r2SCAN": 33.7, "PBEsol": 32.4, "r2SCAN+rVV10": 35.2}, {"member": "GeO2", "r2SCAN": 47.5, "PBEsol": 44.2, "r2SCAN+rVV10": 49.0}, {"member": "RuO2", "note": "No wider cell was searched. So no moments are included. ", "r2SCAN": 38.3, "PBEsol": 39.5, "RPBE": 30.2, "r2SCAN+rVV10": 40.2}, {"member": "SnO2", "r2SCAN": 35.6, "PBEsol": 33.1, "r2SCAN+rVV10": 36.9}, {"member": "IrO2", "note": "No wider cell was searched.", "r2SCAN": 46.8, "PBEsol": 47.4, "RPBE": 37.4, "r2SCAN+rVV10": 48.7}], "agreement": {"margin": 0.3, "all methods": {"on_each_member's_sign": {"agree": 7, "disagree": 0}, "on_each_pair's_order": {"agree": 20, "disagree": 1}}, "PBEsol against r2SCAN": {"on_each_member's_sign": {"agree": 7, "disagree": 0}, "on_each_pair's_order": {"agree": 20, "disagree": 1}, "mean_difference": -1.44, "mean_absolute_difference_as_percent_of_the_mean_size": 4.8, "mean_absolute_difference_in_changes_between_members_as_percent_of_their_mean_size": 12.3}, "r2SCAN+rVV10 against r2SCAN": {"on_each_member's_sign": {"agree": 7, "disagree": 0}, "on_each_pair's_order": {"agree": 20, "disagree": 0, "too_close_to_tell": 1}, "mean_difference": 1.47, "mean_absolute_difference_as_percent_of_the_mean_size": 3.6, "mean_absolute_difference_in_changes_between_members_as_percent_of_their_mean_size": 2.4}, "RPBE against r2SCAN": {"on_each_member's_sign": {"agree": 2, "disagree": 0}, "on_each_pair's_order": {"agree": 1, "disagree": 0}, "mean_difference": -8.75, "mean_absolute_difference_as_percent_of_the_mean_size": 20.6, "mean_absolute_difference_in_changes_between_members_as_percent_of_their_mean_size": 15.3}}}, {"quantity": "Griffith's toughness at its least, in MPa√m", "methods_and_checks": [{"for": ["MgF2", "TiO2", "GeO2", "SnO2"], "about": "The work of separation is the energy to part the crystal at a cut, per unit area, and so is the sum of the two new faces' energies. The rigid one moves the two sides apart with no atom relaxed, and the traction is its slope with the opening. r²SCAN relaxed a member in VASP 6.6.1 (a patched build), and any other functional is a single point on its structures, strained to its own lattice but for HSE06 and r²SCAN+rVV10. On the cases calculated so far, the main method missed its check against published measurements, most of them taken from abstracts or at second hand: Griffith's toughness was off by 31% (0.18 MPa√m) at the median of 37 measured planes of brittle crystals, and too low in 25, and the order was right in 92% of the pairs whose measurements differ by over 30%. The plane of lowest toughness was one that is seen to cleave most readily in 36 of 47 crystals."}, {"for": ["RuO2", "IrO2"], "about": "The work of separation is the energy to part the crystal at a cut, per unit area, and so is the sum of the two new faces' energies. The rigid one moves the two sides apart with no atom relaxed, and the traction is its slope with the opening. r²SCAN relaxed a member in VASP 6.6.1 (a patched build), and any other functional is a single point on its structures, strained to its own lattice but for HSE06 and r²SCAN+rVV10. The main method missed its check against published measurements, most of them taken from abstracts or at second hand: Griffith's toughness was off by 64% (1.3 MPa√m) at the median of 12 measured planes of metallic crystals, and too low in 9, as plastic flow adds to the real one, and the order was right in 60% of the pairs whose measurements differ by over 30%. The plane of lowest toughness was one that is seen to cleave most readily in 36 of 47 crystals."}], "members": [{"member": "MgF2", "r2SCAN": 0.54}, {"member": "TiO2", "note": "The wider slab's relaxation reaches its held middle, whose bonds changed by up to 2.2% and whose forces reach 0.7 eV/Å. So a thicker slab may give a lower work. HSE06 gave no result in the wider cell. Its run crashed, or ran out of time or memory.", "r2SCAN": 0.75}, {"member": "GeO2", "r2SCAN": 1.05}, {"member": "RuO2", "note": "No wider cell was searched. So no moments are included. ", "r2SCAN": 1.05}, {"member": "SnO2", "r2SCAN": 0.99}, {"member": "IrO2", "note": "No wider cell was searched.", "r2SCAN": 1.2}]}]}